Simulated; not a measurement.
{"property": "capture of carriers at a defect's level", "host": "α-Al₂O₃", "formula": "Al2O3", "space_group": "R-3c", "defect": "Ca on a site of Al next to a vacancy of Al", "symbol": "Ca_Al–v_Al", "level": "(+2/+1)", "method": "Every value is calculated by DFT, and not measured, in our plane-wave PAW DFT code. Each is under its method's name: the screened hybrid HSE06; DD-r²SCAN, which is r²SCAN with a share of 1/ε∞ = 0.322 of unscreened exact exchange; the middle-range hybrid HISS; or plain r²SCAN, whose gap is too narrow. The cell has 190 sites, on r²SCAN's lattice, with one mean-value k-point and smooth cutoffs centred on 510 eV (HSE06 and HISS) and 540 eV (DD-r²SCAN and r²SCAN). Each charge's start came from a search of many sites, shapes and spins in r²SCAN and HSE06, on an earlier build. HSE06 relaxed those starts. To find two states that a downhill path joins, one charge's structure is then given the other charge and relaxed. Each method relaxed both states at those spins, and followed each along the line through the minima, with closed shells kept unpolarised. Lower electronic states were searched for at both minima's structures, and not at the other points. The points take a looser SCF tolerance than the default, which moved a test's energy by under 0.2 meV. Where the carrier leaves its orbital on the defect, the difference of the two curves is extended as a straight line. Levels have Kumagai and Oba's correction (Phys. Rev. B 89, 195205), and count from that method's own band edges. The ions beyond the cell are added, as a second vibration that a point charge displaces, to the relaxation energies, Huang–Rhys factors, light, barriers and cross-sections. Cross-sections follow Alkauskas, Yan and Van de Walle (Phys. Rev. B 90, 075202), on each method's anharmonic curves. All take HSE06's electron–phonon coupling with the bands within 26 meV of the edge, uncorrected for the cell's charge, and a point charge's Sommerfeld factor at HSE06's harmonic mean mass. That analysis is by our own code. There is no spin–orbit coupling, dispersion term, vibrational entropy or narrowing of the gap by vibrations.", "lab_check": {"result": "This kind missed most of the marks that were set before it was compared with measurements. Only its levels passed. The figures are HSE06's, mostly for Si, Ge and GaN, and no gate oxide or silicon nitride was checked.", "levels": "Passed in HSE06 and DD-r²SCAN, and missed in the other two. 55 of 57 were found, and missed by 0.13 eV on average (10% of the gap), and by up to 0.67. DD-r²SCAN's missed by 0.13, HISS's by 0.18 and r²SCAN's by 0.28. Differences within a host missed by 0.14 eV, which is 90% of their mean size, though those over 0.2 eV had the right sign in 93% of pairs. The only three in oxides (Ga₂O₃ and ZnO) were all about 0.4 eV too shallow (34 to 71% of their depth). HSE06's gaps of GaN and AlN are 8% too narrow, and the other hybrids' 5 to 16% too wide. Oxides' gaps may be further off.", "relaxation_energies": "Missed. 20 were too large by 0.17 eV on average (53% of the measured mean), as an offset and not a factor, and the other hybrids' were larger still. In GaN about 0.07 eV of that comes from how the measured ones are defined. Changes within a host were good to 28%, and those over 0.1 eV had the right sign in 96% of pairs. Ten phonon energies were 37% too low, largely as they leave out the ions beyond the cell.", "light": "Missed. All 16 energies were too low, by 0.45 eV on average (17%; DD-r²SCAN's missed by 12% and HISS's by 11%) and by up to 1.3 in ZnO, though changes over 0.2 eV within a host all had the right sign. Ten widths in GaN were within 11% on average, but their order was unreliable.", "cross_sections": "Missed badly. 30 of 44 got a value. The 16 that release under three times their relaxation energy were off by a median factor of 10, and by up to 10⁵. The other 14 were off by a median factor of about 6,000, and by up to 10¹⁰ or more, nearly all too low, as were all 7 at attractive centres.", "barriers": "Missed. The cross-sections' own had a value for only 11, which missed by 0.02 eV on average, or as much as their size. Of the 16 classical barriers on the curves, 8 were under 0.1 eV, and the rest were 0.12 to 2.3 eV. So a high barrier or a small cross-section here doesn't show that the real capture is slow."}, "known_error": "A random sample, of 69 levels of 25 defects, was repeated in HSE06 in a cell about twice as large, at one k-point. In gaps over 2 eV the levels moved by 0.3% of the gap on average, the relaxation energies by 1.5% of their mean and the barriers by 5% of theirs. In narrower gaps those were 1.3%, 7% and 27%, the last mostly in a few cases. Cross-sections typically moved under twofold, but at worst by over 10⁵ (in Ge). By the later, fuller set of those repeats, about one in nine distances between the minima, and one in seven Huang–Rhys factors, moved by 10% or more. Searching 26 crossings in all coordinates changed their barriers by about 20% of their mean, and lowered 5 by over 0.1 eV. In a small cell, VASP's HSE06 repeated 172 sums of the two relaxation energies to 0.3% of their mean in the wider gaps, and to 0.5% in the narrower. In one more it ended in another electronic state, and was 55% higher. A barrier that rests on an extended curve is rough. Searching 61 defects again, with three times the random moves, found a lower state at 7 of their 183 stable charges (4%).", "definitions": "Q is the mass-weighted distance along the straight line from the higher charge's minimum (x = 0) to the lower's (x = 1). A charge's relaxation energy is its energy at the other's structure above its own minimum. Its phonon energy is from the cell's curvature along Q about that minimum, and its Huang–Rhys factor counts the phonons in its relaxation. A barrier on the curves is the least classical energy at which the two states meet, with the carrier at its band's edge. Tunnelling or a crossing off the line can make a real activation energy far lower, and a repulsive centre's field adds to it. Marcus's is (released − λ)²/4λ, for the mean relaxation energy λ, where the two are within twofold. A capture is inverted if it releases more than the final charge's relaxation energy. Light's energies are vertical ones, between the level and that band's edge. They're given where they lie in the gap and both charges keep the carrier on the defect, and don't show that it glows. A width is at half height, for a Gaussian. It takes one vibration along the line for all those in the cell, and so is narrower than they would give wherever soft and stiff ones both take part. A cross-section is for direct capture by many phonons alone, into one final structure, and is the coefficient over √(3kT/m), with the density-of-states mass. It leaves out capture through excited or hydrogen-like states, other vibrations, Auger capture and light, so a real one can be far larger. The carrier is taken to be in its band, though many oxides trap holes by themselves. A host's atom between the sites, with an empty site beside it, has sometimes just swung aside by about 1 Å, with its bonds whole. A small v is a vacancy.", "notes_with_values_in_HSE06_unless_they_name_another_method": ["Some of these results are doubtful; see the notes after them."], "band_gap_eV": {"HSE06": 8.11, "DD-r²SCAN": 10.15, "HISS": 9.45, "r²SCAN": 7.15}, "level_above_valence_band_eV": {"HSE06": 0.51, "DD-r²SCAN": 1.59, "HISS": 1.04, "r²SCAN": -0.12}, "distance_between_the_minima_u½Å": {"HSE06": 1.72, "DD-r²SCAN": 1.78, "HISS": 1.77, "r²SCAN": 1.53}, "longest_move_of_an_atom_Å": {"HSE06": 0.17, "DD-r²SCAN": 0.2, "HISS": 0.2, "r²SCAN": 0.13}, "part_of_each_relaxation_energy_from_ions_beyond_the_cell_eV": 0.39, "states": [{"charge": 2, "net_spin_μB": 2, "structure_in_HSE06": "One O lies 0.82 Å from a 6-fold site of Al, with 1 O at 1.41 Å and 1 Ca at 2.33 Å. One Ca lies 0.43 Å from a 6-fold site of Al, with 7 O at 2.10 to 2.84 Å. A 4-fold site of O is empty, 1.42 Å from the O and 1.48 Å from the Ca. Those two atoms are 2.33 Å apart.", "relaxation_is_a_rough_one_from_an_extended_curve_in": "HSE06 and r²SCAN", "relaxation_energy_eV": {"HSE06": 1.27, "DD-r²SCAN": 1.62, "HISS": 1.61, "r²SCAN": 0.68}, "phonon_energy_meV": {"HSE06": 53, "DD-r²SCAN": 57, "HISS": 58, "r²SCAN": 43}, "Huang_Rhys_factor": {"HSE06": 20.0, "DD-r²SCAN": 25.0, "HISS": 25.0, "r²SCAN": 10.0}}, {"charge": 1, "net_spin_μB": 3, "structure_in_HSE06": "One O lies 0.91 Å from a 6-fold site of Al, with 1 O at 1.40 Å and 1 Ca at 2.28 Å. One Ca lies 0.39 Å from a 6-fold site of Al, with 7 O at 2.10 to 2.85 Å. A 4-fold site of O is empty, 1.33 Å from the O and 1.51 Å from the Ca. Those two atoms are 2.28 Å apart.", "relaxation_energy_eV": {"DD-r²SCAN": 1.7, "HISS": 1.7, "r²SCAN": 0.9}, "phonon_energy_meV": {"HSE06": 58, "DD-r²SCAN": 62, "HISS": 62, "r²SCAN": 51}, "Huang_Rhys_factor": {"HSE06": 19.0, "DD-r²SCAN": 25.0, "HISS": 25.0, "r²SCAN": 14.0}}], "electron_capture": {"reaction": "Ca_Al–v_Al(+2) + e⁻ → Ca_Al–v_Al(+1)", "centre": "attractive", "energy_released_eV": {"HSE06": 7.6, "DD-r²SCAN": 8.56, "HISS": 8.41, "r²SCAN": 7.27}, "barrier_rests_on_an_extended_curve_in": "HSE06, DD-r²SCAN, HISS and r²SCAN", "barrier_on_the_curves_eV": {"HSE06": "over 2.5", "DD-r²SCAN": "over 2.5", "HISS": "over 2.5", "r²SCAN": "over 2.5"}, "Marcus's_barrier_eV": {"HSE06": "over 2.5", "DD-r²SCAN": "over 2.5", "HISS": "over 2.5", "r²SCAN": "over 2.5"}, "emitted_light_eV": {"HSE06": 6.29, "DD-r²SCAN": 6.86, "HISS": 6.71, "r²SCAN": 6.37}, "its_width_at_0_K_eV": {"DD-r²SCAN": 0.77, "HISS": 0.78, "r²SCAN": 0.56}, "doubts_on_the_cross_section": "In HSE06 the capture releases over three times its relaxation energy, where one vibration gives far too little, and other routes usually take over. The coupling was taken at a minimum beyond the stretch over which the curves follow one orbital, so it may be another orbital's. An attractive centre often captures much faster through its hydrogen-like states.", "direct_multiphonon_cross_section_at_300_K_cm²": {"HSE06": "under 1e-24", "DD-r²SCAN": "under 1e-24", "HISS": "under 1e-24", "r²SCAN": "under 1e-24"}, "in_HSE06": {"coupling_eV_per_u½Å": 0.0066, "coupling_taken_at": "Ca_Al–v_Al(+2)", "Sommerfeld_factor_at_300_K": 20.0}}, "hole_capture": {"reaction": "Ca_Al–v_Al(+1) + h⁺ → Ca_Al–v_Al(+2)", "centre": "repulsive", "energy_released_eV": {"HSE06": 0.51, "DD-r²SCAN": 1.59, "HISS": 1.04, "r²SCAN": -0.12}, "barrier_rests_on_an_extended_curve_in": "r²SCAN", "barrier_on_the_curves_eV": {"DD-r²SCAN": 0.0, "HISS": 0.06}, "Marcus's_barrier_eV": {"HSE06": 0.12, "DD-r²SCAN": 0.0, "HISS": 0.06, "r²SCAN": 0.26}, "absorbed_light_that_frees_the_carrier_eV": {"HSE06": 1.82, "DD-r²SCAN": 3.29, "HISS": 2.74, "r²SCAN": 0.78}, "doubts_on_the_cross_section": "The coupling was taken at a minimum beyond the stretch over which the curves follow one orbital, so it may be another orbital's.", "direct_multiphonon_cross_section_at_300_K_cm²": {"HSE06": 1.5e-19, "DD-r²SCAN": 9.5e-18, "HISS": 1.7e-18, "r²SCAN": 5.3e-22}, "its_range_among_the_hybrids_in_decades": 1.8, "in_HSE06": {"coupling_eV_per_u½Å": 0.032, "coupling_taken_at": "Ca_Al–v_Al(+2)", "Sommerfeld_factor_at_300_K": 0.0013, "coefficient_at_300_K_cm³_per_s": 1.2e-12, "cross_section_cm²": {"150 K": 1.1e-20, "450 K": 7.3e-19}, "its_activation_energy_near_300_K_eV": 0.1}}, "agreement_between_methods": {"the_level_lies": {"in the gap's lower half": "HSE06, DD-r²SCAN and HISS", "outside the gap": "r²SCAN"}, "the_lower_barrier_on_the_curves_is": {"the hole's": "HSE06, DD-r²SCAN, HISS and r²SCAN"}, "the_electron's_capture_is": {"inverted": "HSE06, DD-r²SCAN, HISS and r²SCAN"}, "the_hole's_capture_is": {"not inverted": "HSE06, DD-r²SCAN, HISS and r²SCAN"}, "range_of_λ_among_the_hybrids_as_percent_of_its_mean": 24}, "atoms_in_HSE06": {"orbital_that_takes_the_carrier": "By Löwdin's projections at x = 0.5 and one k-point, which can make like atoms differ, it has 65% on O12 (mostly p) and 18% on O14 (mostly p), and 7% on the half of the atoms that is furthest from the defect.", "bonds_and_near_distances_that_change_most_Å_from_+2_to_+1": ["O12–O14 2.42 → 2.64", "Al3–O12 2.006 → 1.850", "Al4–O13 1.928 → 2.074", "Al4–O12 1.891 → 1.771", "Al6–O14 2.040 → 1.941", "O15–Al5 1.865 → 1.957", "O1–Al1 2.413 → 2.325"], "columns": "atom | place at x = 0, in Å from the defect's middle | move to x = 1, in Å | moments at x = 0 and 1, in μB | Bader charges likewise", "nearest_atoms": ["O1 | -0.80 0.17 0.85 | 0.10 0.02 -0.02 | 0.51 0.48 | -0.38 -0.41", "Ca1 | 0.71 -0.71 -0.68 | 0.01 -0.02 -0.02 | 0.01 0.02 | 1.56 1.55", "O2 | -0.81 -0.76 1.92 | 0.07 0.00 -0.05 | 0.04 0.05 | -0.89 -0.89", "O3 | -0.75 1.76 2.19 | 0.02 0.03 0.00 | 0.42 0.43 | -1.33 -1.33", "O4 | 2.70 -1.08 -0.13 | 0.00 0.00 0.01 | 0.00 0.00 | -1.67 -1.68", "Al1 | 0.84 1.88 1.27 | 0.00 -0.01 0.00 | 0.00 0.00 | 2.58 2.58", "O5 | -0.26 -2.51 -0.13 | 0.00 -0.01 -0.01 | 0.00 0.00 | -1.67 -1.67", "Al2 | 0.90 1.95 -1.68 | 0.00 0.00 0.00 | 0.00 0.00 | 2.57 2.57", "O6 | -0.73 -0.95 -2.39 | 0.00 0.00 -0.01 | 0.01 0.01 | -1.68 -1.69", "O7 | 1.53 0.45 -2.44 | 0.00 0.00 -0.01 | 0.00 0.00 | -1.68 -1.69", "O8 | 2.14 1.70 -0.20 | 0.00 0.00 0.00 | 0.00 0.00 | -1.72 -1.72", "O9 | -2.42 -1.27 -0.19 | 0.01 -0.01 -0.02 | 0.71 0.71 | -1.06 -1.06", "O10 | 0.07 2.95 -0.14 | 0.00 0.01 -0.01 | 0.00 0.00 | -1.72 -1.72", "O11 | 1.58 -2.22 -2.40 | 0.00 0.00 0.00 | 0.00 0.00 | -1.69 -1.69", "Al3 | -1.55 0.49 3.41 | -0.08 0.01 -0.09 | 0.00 0.01 | 2.59 2.59", "O12 | -3.15 0.49 2.20 | 0.10 -0.05 -0.07 | -0.70 0.01 | -1.07 -1.69", "Al4 | -3.99 1.83 1.16 | 0.10 -0.11 0.07 | 0.00 0.01 | 2.59 2.59", "Al5 | -3.99 -1.05 2.88 | 0.05 0.10 -0.03 | -0.01 0.00 | 2.59 2.59", "O13 | -4.62 3.07 -0.17 | 0.00 -0.01 0.00 | 0.13 0.14 | -1.62 -1.61", "O14 | -4.63 0.34 4.11 | -0.06 -0.03 0.10 | -0.17 0.00 | -1.59 -1.73", "O15 | -4.66 -2.22 4.17 | -0.01 0.01 -0.01 | 0.00 0.00 | -1.73 -1.72", "Al6 | -3.91 -0.95 5.52 | -0.03 0.01 -0.02 | 0.00 0.00 | 2.59 2.59"]}, "curves_in_HSE06": {"columns": "x | Q in u½Å | the cell's energy in eV above its own minimum, of Ca_Al–v_Al(+2) | of Ca_Al–v_Al(+1). Brackets mark a point that the curve leaves out, as one charge's electrons are changing their state there or before it, and a dash one that wasn't obtained.", "points": ["-1.58 | -2.72 | 2.607 | (4.157)", "-1.17 | -2.01 | 1.405 | (2.826)", "-0.77 | -1.32 | 0.604 | (1.908)", "-0.38 | -0.65 | 0.146 | (1.324)", "0.00 | 0.00 | 0.000 | (0.914)", "0.25 | 0.43 | 0.061 | 0.592", "0.50 | 0.86 | 0.239 | 0.281", "0.75 | 1.29 | 0.512 | 0.073", "1.00 | 1.72 | (0.743) | 0.000", "1.35 | 2.32 | (0.913) | 0.148", "1.70 | 2.92 | – | 0.609", "2.05 | 3.53 | – | 1.410", "2.41 | 4.15 | – | 2.612"]}, "host_crystal": {"primitive_cell_Å": ["-4.7596 0.0000 0.0000", "2.3798 -4.1219 0.0000", "-2.3798 1.3740 4.3321"], "supercell_matrix": [[-2, -3, -1], [0, 2, -1], [3, 0, -1]], "nearest_image_Å": 12.7, "means_over_directions_in_r²SCAN": {"optical_permittivity": 3.1, "static_permittivity": 10.1, "mean_longitudinal_optical_phonon_meV": 108}, "masses_of_one_band_and_valley_in_HSE06": {"electron": {"density_of_states": 0.38, "harmonic_mean": 0.38}, "hole": {"density_of_states": 2.1, "harmonic_mean": 0.9}}}, "notes_on_the_results": {"notes_with_values_in_HSE06_unless_they_name_another_method": ["The search for starts, in HSE06 or r²SCAN, met a state well under its own lowest Ca_Al–v_Al(+2), at this charge or another, in which the host had rearranged further or another defect had formed. That state wasn't taken as a start.", "In the search for starts Ca_Al–v_Al(+2) had another spin within 0.1 eV, so its spin is undecided.", "In r²SCAN the search's lowest Ca_Al–v_Al(+2) had a net spin of 4 μB, but that method's values here are at HSE06's spin.", "Ca_Al–v_Al(+2) has opposed moments, and may be a broken-symmetry stand-in for its true spin state.", "In Ca_Al–v_Al(+2) an atom has taken another's site.", "The search for starts, in HSE06 or r²SCAN, met a state a little under its own lowest Ca_Al–v_Al(+1), at this charge or another, in which the host had rearranged further or another defect had formed. That state wasn't taken as a start.", "When the search's Ca_Al–v_Al(+2), which is 0.18 eV above the lowest, was given an electron, it relaxed to a state 0.29 eV above the lowest Ca_Al–v_Al(+1).", "In HSE06, DD-r²SCAN, HISS and r²SCAN Ca_Al–v_Al(+1) changes its electronic state on the way to the conduction band, probably as its remaining hole hops to the carrier's atom. Its curve is extended from before that change.", "In r²SCAN the level lies outside the gap, so one of the two charges would give up its carrier to a band."]}, "run_times": ["HSE06 relaxation and search for lower electronic states in our DFT code, 4 runs (189 atoms): 32 to 49 s each on one H100.", "HSE06 in our DFT code: both charges' relaxations, the points of both curves, and the searches for lower electronic states (189 atoms): 307 s on one H100.", "HSE06 relaxation of the perfect supercell, and band edges in the primitive cell, in our DFT code (190 atoms): 22 s on one H200.", "HSE06 electron–phonon couplings with the band edges in our DFT code (189 atoms): 80 s on one H100.", "DD-r²SCAN in our DFT code: both charges' relaxations, the points of both curves, and the searches for lower electronic states (189 atoms): 293 s on one H100.", "DD-r²SCAN relaxation of the perfect supercell, and band edges in the primitive cell, in our DFT code (190 atoms): 14 s on one H200.", "HISS in our DFT code: both charges' relaxations, the points of both curves, and the searches for lower electronic states (189 atoms): 326 s on one H100.", "HISS relaxation of the perfect supercell, and band edges in the primitive cell, in our DFT code (190 atoms): 28 s on one H200.", "r²SCAN in our DFT code: both charges' relaxations, the points of both curves, and the searches for lower electronic states (189 atoms): 1,513 s on 32 vCPUs (AMD EPYC 9755).", "r²SCAN relaxation of the perfect supercell, and band edges in the primitive cell, in our DFT code (190 atoms): 12 s on 32 vCPUs (AMD EPYC)."]}